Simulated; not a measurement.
{"material": "amorphous Ge₁₇Se₈₃", "family": "infrared chalcogenide glasses", "design": {"base": "Se", "second": "Ge", "second_percent": 17, "third": null, "third_percent": 0, "fourth": null, "fourth_percent": 0}, "nominal_atomic_percent": {"Ge": 17.0, "Se": 83.0}, "method": "One cell of this glass, which learned potentials quenched from the melt and DFT then relaxed. One cell's values scatter about the glass's. The melts were cooled under a load, which was chosen to bring six trial glasses near their measured densities. So fast a quench leaves more disorder than a real glass has, and the composition may really crystallise or unmix. VASP then calculated the cells in r²SCAN+rVV10 at one k-point, without spin. A cell counts as relaxed if no force is over 0.15 eV/Å. A learned potential proposes how the ions follow a strain or a field, and directions in which it slides are pinned. That can leave one cell's modulus a fifth too high. The moduli are Voigt's averages, an upper bound. Neighbours are counted within 0.4 Å of the sum of their covalent radii but not across four-membered rings, and their means are over the atoms. The mean bond length averages each kind of bond's median. The formation energy is from the elements' crystals and molecules, whose runs had their own cutoff and k-meshes, with no correction. The electrons' responses are plain r²SCAN's. The spectrum is of independent electrons on a finer mesh, with the empty bands raised by HSE06's shift. Tauc's line is fitted where α is 100,000 to 400,000 per cm. The index is at 1550 nm, from that spectrum alone. The index leaves out the defects' absorption, below the Tauc gap or under 0.25 eV in r²SCAN. A nearly gapless cell's index can be a fifth from the others'.", "check_against_measurements": {"summary": "Against measurements on chalcogenide films and glasses, this method's mean error, and its root-mean-square error in a change, were: density 3% low and 4% (32 cases, and 1 with no value); Young's modulus 14% low and 20% (32 cases); index 7% high and 11% (18 cases); dielectric constant κ 4% high and 24% (8 cases, and 2 with no value); Tauc gap 22% low and 29% (27 cases). Over amorphous materials of all sorts, they were 1% high and 2% for 50 bond lengths, and 1% high and 13% for 53 coordination numbers. Between like materials the Tauc gap did no better than predicting no change. There were too few cases to judge dielectric constant κ. No formation energy or thermal conductivity was compared.", "properties": {"density": {"bar": "met", "least_change_taken_as_resolved": "10%"}, "Young's modulus": {"bar": "missed, with an error in a change of 20%, against a bar of 13% and 44% for predicting no change", "least_change_taken_as_resolved": "22%"}, "refractive index": {"bar": "missed, with an error in a change of 11%, against a bar of 3.5% and 22% for predicting no change", "least_change_taken_as_resolved": "13%"}, "mean bond length": {"bar": "missed, with an error in a change of 2.7% among films, against a bar of 2% and 22% for predicting no change", "least_change_taken_as_resolved": "4%"}, "mean coordination number": {"bar": "missed, with an error in a change of 13% (15% among films), against a bar of 10% and 69% for predicting no change", "least_change_taken_as_resolved": "17%"}}, "failed": {"Tauc gap, between like materials": "an error in a change of 29%, against a bar of 9% and 24% for predicting no change"}}, "atoms_in_the_cell": {"Ge": 17, "Se": 83}, "density_g_per_cm3": 4.202, "youngs_modulus_gpa": 12.48, "mean_coordination": 2.34, "mean_bond_length_angstrom": 2.37, "formation_energy_ev_per_atom": -0.07, "static_dielectric_constant": 7.439, "refractive_index": 2.487, "tauc_gap_ev": 1.699, "bulk_modulus_gpa": 10.143, "shear_modulus_gpa": 4.819, "electronic_dielectric_constant": 6.145, "hse06_gap_between_levels_at_gamma_ev": 2.08, "failures": [], "structure_from_the_learned_potential": {"cubic_cell_side_angstrom": 14.58, "positions_angstrom": {"Ge": [[7.438, 6.181, 10.878], [0.61, 0.099, 9.605], [5.491, 2.729, 4.552], [12.069, 7.358, 0.463], [5.496, 12.233, 7.147], [1.667, 4.772, 4.421], [13.602, 4.355, 7.176], [1.717, 10.754, 3.171], [12.955, 0.764, 12.28], [13.87, 9.561, 7.307], [2.477, 7.416, 1.986], [0.753, 6.724, 9.254], [8.7, 6.993, 14.015], [10.019, 14.499, 8.977], [3.831, 6.192, 10.668], [3.961, 13.445, 10.143], [10.649, 9.846, 8.79]], "Se": [[12.843, 3.82, 0.154], [2.267, 10.785, 11.814], [11.568, 3.113, 6.729], [10.274, 7.599, 9.463], [7.957, 7.258, 1.703], [13.637, 5.902, 13.931], [10.843, 6.075, 2.107], [4.556, 3.777, 6.489], [2.55, 5.234, 8.935], [1.639, 1.71, 11.033], [10.706, 1.485, 12.006], [12.457, 4.367, 2.372], [1.333, 5.37, 2.135], [2.113, 10.707, 0.823], [6.113, 2.301, 0.473], [10.065, 12.22, 14.383], [3.01, 12.613, 3.823], [5.626, 4.658, 10.754], [7.67, 11.54, 6.382], [2.504, 8.646, 4.013], [12.277, 8.352, 6.034], [5.148, 11.576, 3.536], [13.053, 9.142, 1.696], [6.475, 0.598, 5.046], [3.499, 14.216, 1.094], [10.606, 9.953, 6.391], [9.989, 13.065, 10.918], [14.095, 11.334, 3.966], [9.686, 1.97, 3.81], [6.019, 8.503, 1.371], [0.785, 2.774, 7.336], [1.302, 8.422, 7.692], [8.054, 7.134, 8.777], [4.548, 8.442, 10.209], [3.127, 12.919, 12.292], [8.181, 10.855, 14.25], [10.887, 9.757, 2.555], [12.715, 0.047, 14.551], [13.618, 13.496, 10.922], [4.141, 9.442, 12.281], [7.076, 7.841, 12.52], [14.564, 13.265, 0.271], [9.66, 2.18, 1.458], [2.194, 13.237, 8.571], [2.324, 6.106, 12.513], [5.671, 11.971, 9.517], [8.079, 0.816, 0.467], [8.911, 4.655, 13.681], [9.042, 11.138, 10.001], [10.718, 12.007, 2.095], [3.898, 10.567, 6.479], [6.428, 12.973, 2.181], [14.198, 5.672, 5.294], [4.681, 14.373, 6.418], [7.124, 4.107, 3.475], [6.311, 12.246, 14.503], [1.333, 0.399, 1.303], [9.953, 4.612, 7.511], [4.522, 1.026, 13.986], [5.415, 8.846, 6.94], [1.935, 2.412, 4.365], [1.179, 8.605, 0.362], [9.311, 4.815, 11.381], [3.738, 5.639, 5.355], [13.215, 5.699, 9.096], [14.027, 0.875, 7.673], [7.059, 0.763, 10.425], [11.563, 0.544, 4.104], [14.188, 2.712, 11.607], [9.638, 5.984, 5.604], [7.834, 0.312, 8.175], [10.604, 8.262, 13.432], [4.542, 6.65, 1.165], [10.979, 1.98, 9.711], [7.05, 9.47, 5.395], [11.488, 13.343, 7.504], [7.395, 5.858, 5.047], [0.876, 7.643, 11.484], [12.937, 10.07, 9.445], [4.818, 1.149, 10.092], [14.529, 11.633, 6.242], [10.663, 13.336, 5.291], [3.764, 2.663, 2.904]]}}, "structure_relaxed_by_dft": {"cubic_cell_side_angstrom": 14.546, "positions_angstrom": {"Ge": [[7.426, 6.151, 10.861], [0.607, 0.115, 9.577], [5.504, 2.71, 4.51], [12.018, 7.329, 0.538], [5.473, 12.268, 7.12], [1.73, 4.769, 4.404], [13.599, 4.332, 7.125], [1.699, 10.75, 3.161], [12.932, 0.754, 12.285], [13.855, 9.565, 7.303], [2.478, 7.412, 1.975], [0.722, 6.676, 9.214], [8.664, 6.936, 14.007], [9.987, 14.486, 8.931], [3.809, 6.174, 10.629], [3.966, 13.43, 10.118], [10.624, 9.81, 8.782]], "Se": [[12.851, 3.8, 0.293], [2.255, 10.774, 11.778], [11.579, 3.106, 6.599], [10.265, 7.559, 9.47], [7.95, 7.224, 1.725], [13.618, 5.891, 13.999], [10.785, 6.072, 2.191], [4.574, 3.746, 6.448], [2.525, 5.199, 8.886], [1.632, 1.766, 10.952], [10.68, 1.481, 11.958], [12.468, 4.412, 2.477], [1.336, 5.358, 2.123], [2.066, 10.724, 0.812], [6.102, 2.225, 0.454], [10.014, 12.139, 14.323], [2.965, 12.616, 3.864], [5.603, 4.639, 10.713], [7.649, 11.634, 6.317], [2.57, 8.663, 3.983], [12.284, 8.35, 6.009], [5.099, 11.575, 3.583], [13.03, 9.129, 1.733], [6.488, 0.568, 5.016], [3.461, 14.132, 1.09], [10.57, 9.908, 6.381], [9.936, 13.047, 10.873], [14.055, 11.338, 3.977], [9.579, 1.929, 3.782], [6.015, 8.51, 1.398], [0.813, 2.734, 7.267], [1.312, 8.418, 7.714], [8.06, 7.087, 8.756], [4.534, 8.408, 10.151], [3.194, 12.868, 12.289], [8.141, 10.743, 14.262], [10.865, 9.768, 2.585], [12.631, 0.095, 0.016], [13.632, 13.46, 10.959], [4.091, 9.383, 12.236], [7.072, 7.824, 12.496], [14.453, 13.247, 0.38], [9.583, 2.162, 1.429], [2.181, 13.191, 8.565], [2.29, 6.072, 12.458], [5.681, 11.961, 9.485], [8.063, 0.747, 0.406], [8.841, 4.593, 13.658], [8.978, 11.155, 9.879], [10.688, 12.009, 2.061], [3.883, 10.561, 6.502], [6.361, 12.927, 2.156], [14.26, 5.726, 5.323], [4.651, 14.425, 6.408], [7.1, 4.136, 3.424], [6.257, 12.128, 14.468], [1.302, 0.367, 1.397], [9.94, 4.548, 7.438], [4.469, 1.0, 13.927], [5.488, 8.892, 6.923], [1.948, 2.403, 4.316], [1.187, 8.592, 0.337], [9.266, 4.738, 11.362], [3.804, 5.645, 5.315], [13.141, 5.668, 9.037], [13.992, 0.859, 7.62], [7.042, 0.704, 10.397], [11.477, 0.508, 4.069], [14.153, 2.715, 11.643], [9.616, 5.989, 5.582], [7.817, 0.385, 8.097], [10.576, 8.202, 13.432], [4.555, 6.653, 1.159], [10.983, 1.991, 9.668], [7.05, 9.556, 5.326], [11.483, 13.344, 7.467], [7.366, 5.832, 5.061], [0.839, 7.607, 11.434], [12.902, 10.079, 9.443], [4.822, 1.16, 10.04], [0.021, 11.619, 6.241], [10.65, 13.234, 5.267], [3.784, 2.598, 2.852]]}}, "run_times": ["melt and quench on a learned NEP in LAMMPS, and an anneal on PET-MAD-S 1.6, 6 runs (100 atoms): 714 to 1,225 s each on 4 vCPUs (AMD EPYC, Intel Xeon).", "r²SCAN+rVV10 relaxation in VASP, 6 runs (100 atoms): 388 to 1,290 s each on 16 vCPUs (AMD EPYC, Intel Xeon).", "r²SCAN response to a field in VASP, 4 runs (100 atoms): 1,010 to 2,191 s each on 16 vCPUs (AMD EPYC, Intel Xeon).", "r²SCAN+rVV10 force constants in VASP, 4 runs (100 atoms): 502 to 687 s each on 16 vCPUs (AMD EPYC, Intel Xeon).", "r²SCAN+rVV10 elastic constants in VASP, 6 runs (100 atoms): 728 to 1,919 s each on 16 vCPUs (AMD EPYC, Intel Xeon).", "HSE06 levels in VASP, 4 runs (100 atoms): 165 to 263 s each on 16 vCPUs (AMD EPYC, Intel Xeon).", "r²SCAN optical spectrum in VASP, 4 runs (100 atoms): 446 to 645 s each on 16 vCPUs (AMD EPYC, Intel Xeon)."]}